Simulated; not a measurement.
{"defect": "interstitial F", "place": "0.0 Å into the amorphous InGaZn₄O₇ from interface 1, amorphous InGaZn₄O₇ under amorphous HfO₂", "stack": "amorphous HfO₂ on amorphous InGaZn₄O₇", "series": ["interstitial F in a stack of amorphous HfO₂ on amorphous InGaZn₄O₇, by its depth at interface 1, amorphous InGaZn₄O₇ under amorphous HfO₂"], "model": "The clean cell has 263 atoms and is 11.0 × 11.0 Å in the plane. It repeats 14 Å of amorphous InGaZn₄O₇ and 12 Å of amorphous HfO₂, with no vacuum. The periodic stack has 14 Å of amorphous InGaZn₄O₇ and 12 Å of amorphous HfO₂, with two abrupt interfaces and no hydrogen. Both glasses were melted and quenched together, with walls to keep their cations from mixing, on the learned potential NEP89, and then annealed on the learned potential PET-MAD, while a restraint kept the layers from polarising along the normal. This one was chosen from 10 that r²SCAN relaxed, by their energies, gaps, built-in fields and odd coordinations. r²SCAN aged it by keeping whichever of 560 local disturbances lowered it, and relaxed its atoms and its period at a fixed area. It is one model of many possible local structures.", "method": "Plane-wave PAW DFT in our DFT code, with waves that fade out about a cutoff of 510 eV and end at 561, the one k-point (¼, ¼, ¼) and 0.01 eV of Gaussian smearing. The meta-GGA r²SCAN and the screened hybrid HSE06 each relaxed all the atoms, at a fixed lattice. The learned potential PET-MAD, which knows no charge, relaxed 74 starts near this site and proposed 24 forms. Rough neutral single points, and then the relaxed states' orbitals, suggested which charges could be stable with the Fermi level between about 0.0 and 4.1 eV on HSE06's scale below. No charge past ±4 was tried, nor past ±2 in a cell that differs from the clean one only by an O atom or an added H. r²SCAN relaxed the likeliest forms, and some that were built by rule, with the charge +1, 0 or −1. In each charge that it held, it also relaxed any new form among the lowest two that another learned potential found from those forms and 32 or more distortions. That search had two rounds, whose starts and forms are counted together, repeats included. The second had more and other distortions, and handed up to twice as many forms to r²SCAN. HSE06 relaxed the lowest of them and further starts, with the charge −1. Each charge's lowest state was then solved again, in every functional, with a free spin and a search for lower electronic states. A charge counts only if it stays at the defect. Its periodic images are removed by this study's own solution of Komsa and Pasquarello's model, with a Gaussian charge and a fitted dipole between layers of calculated permittivity, lined up at the far atoms. As a check, HSE06 relaxed each state again in a cell of twice the area, without that search. A layer's band edges are calculated apart, in the same functional on a k-mesh, and lined up by the potential at its inner atoms. They are the bulk material's, and lack a thin layer's confinement, though a monolayer's are those of the lone sheet. A crystal's have r²SCAN's shift from spin–orbit coupling, which nothing else has, and a glass's lie in the tails of its bands. No energy has vibrations or temperature.", "known_errors": "Against 10 measured levels of dangling bonds at Si and SiC under SiO₂, HSE06 was 0.58 eV off on average (28% of the gap). That failed our check, as it did no better between like cases than predicting no change. On Si its +1/0 levels were on average 0.31 eV too low (28%), and its 0/−1 levels 0.13 eV too high (12%). On SiC those of a C adatom over a second-layer C, which may not be the measured centre, were 2.01 eV too high (62%). Against 46 measured levels of main-group defects in bulk crystals, placed in the middle of such stacks' channels, HSE06 gave a value for 43, and was 0.13 eV off on average (7% of the gap). That missed our marks, but beat predicting no change between like cases. Against 24 measured levels of transition metals placed likewise, HSE06 was 0.18 eV off on average (13% of the gap). That passed our check. Against 9 measured levels in insulators, which are less surely assigned, HSE06 gave a value for 7, and was 0.54 eV off on average (8% of the insulator's calculated gap), mostly too low. That missed our marks, but beat predicting no change between like cases. Against 36 measured valence offsets at insulators, HSE06 was 0.73 eV off on average (36% of their size), mostly too low. That missed our marks, but beat predicting no change between like cases. HSE06's isotropic hyperfine couplings were a median of 22% from 9 measured ones. That missed our marks, but beat predicting no change between like cases. A 4×4 k-mesh moved r²SCAN's formation energies of seven defects by up to 0.03 eV (about 1%) in a stack on Si that is 12 Å wide, and a Si vacancy's by 0.18 eV (about 5%) in one of 11 Å. The search for forms had one round unless the method says two, and it can miss a lower one, above all in a glass. After one round, a harder search put some charge over 0.1 eV lower in r²SCAN in 18 of 70 random defects, by 0.55 eV on average (19% of those formation energies) and up to 1.3. After two, a third round did so in 8 of 50 others, by 0.47 eV on average (23% of those formation energies) and up to 1.0. A state with fewer than two unpaired electrons had our DFT code's light search for lower electronic states, and its standard one lowered none of 180 such states. In 139 defects, VASP's r²SCAN levels on the same structures differed by 0.02 eV on average (0.8% of the first layer's HSE06 gap).", "notes": ["In HSE06 these atoms have left their sites in the clean stack, by up to 1.7 Å: in charge −1, O236. The energies and levels of such a charge include that rearrangement.", "Other charges were tried only in r²SCAN, which gave none that HSE06 took up. This cell can't show a shallow level.", "In HSE06 the valence band of amorphous HfO₂ reaches into the gap of amorphous InGaZn₄O₇, to 0.30 eV, so a level or a Fermi level under that lies in that band."], "conventions": "Edges, levels and orbitals count from each functional's own valence edge of amorphous InGaZn₄O₇, where that layer comes nearest to the defect. A formation energy has the Fermi level there, and exchanges atoms with F₂ molecules. Atoms keep their numbers in the clean stack. The near atoms' places count from the defect's centre, with z across the layers. Each is at its periodic image nearest that, so a bond may cross the cell's edge. An IAO charge is an atom's charge in our DFT code's intrinsic atomic orbitals.", "band_edges_eV": {"HSE06": {"amorphous InGaZn₄O₇": {"valence": 0.0, "conduction": 2.47}, "amorphous HfO₂": {"valence": 0.3, "conduction": 5.85}}, "HISS": {"amorphous InGaZn₄O₇": {"valence": 0.0, "conduction": 3.4}, "amorphous HfO₂": {"valence": 0.34, "conduction": 6.7}}, "TASK": {"amorphous InGaZn₄O₇": {"valence": 0.0, "conduction": 2.25}, "amorphous HfO₂": {"valence": 0.11, "conduction": 5.43}}, "r²SCAN": {"amorphous InGaZn₄O₇": {"valence": 0.0, "conduction": 1.32}, "amorphous HfO₂": {"valence": 0.15, "conduction": 4.6}}}, "lowest held charges as the Fermi level rises through the gap of amorphous InGaZn₄O₇": {"HSE06": ["−1"], "HISS": ["−1"], "TASK": ["−1"], "r²SCAN": ["−1"]}, "charge_states": [{"charge": "−1", "formation_energy_eV": {"HSE06": -0.06, "HISS": 0.24, "r²SCAN": -1.2}, "in_HSE06": {"net_spin_moment_mu_B": 0, "atoms": [{"atom": "F264", "bonds_angstrom": {"Zn24": 1.984, "Hf175": 2.212, "Hf145": 2.369}, "bond_angles_degrees": [103.7, 114.5, 132.8], "iao_charge": -0.61}, {"atom": "Zn24", "bonds_angstrom": {"F264": 1.984, "O129": 2.001, "O84": 2.015, "O68": 2.059, "O230": 2.16}, "iao_charge": 1.52, "iao_charge_in_the_clean_stack": 1.5}, {"atom": "O236", "bonds_angstrom": {"Hf175": 2.002, "Hf145": 2.073, "Hf168": 2.139}, "bond_angles_degrees": [106.7, 124.3, 128.7], "iao_charge": -0.74, "iao_charge_in_the_clean_stack": -0.92}, {"atom": "Hf168", "bonds_angstrom": {"O238": 2.044, "O250": 2.1, "O77": 2.123, "O236": 2.139, "O254": 2.17, "O131": 2.256, "O139": 2.277}, "iao_charge": 1.55, "iao_charge_in_the_clean_stack": 1.53}, {"atom": "O218", "bonds_angstrom": {"Hf164": 2.016, "Hf154": 2.095, "Hf157": 2.165}, "bond_angles_degrees": [101.9, 109.8, 142.3], "iao_charge": -0.77, "iao_charge_in_the_clean_stack": -0.79}], "new_bonds_angstrom": {"Zn24–O230": 2.16, "Zn24–F264": 1.98, "Zn59–O122": 2.2, "Hf145–F264": 2.37, "Hf168–O236": 2.14, "Hf175–F264": 2.21}, "broken_bonds_angstrom": {"Zn24–O236": 4.23, "Hf168–O218": 3.3}, "largest_move_of_a_host_atom_angstrom": {"within 5 Å": 1.66, "beyond": 0.72}, "included_correction_for_periodic_images_eV": 0.01, "near_atoms_angstrom": {"F264": [0.0, 0.0, 0.0], "Zn24": [0.31, 0.98, -1.7], "Hf175": [0.58, -2.02, 0.7], "O236": [-1.2, -1.46, 1.42], "Hf145": [-2.14, 0.33, 0.95], "O78": [-1.86, 1.82, -0.51], "O129": [1.09, 2.56, -0.75], "O243": [2.48, -1.51, 0.05], "O84": [-0.96, -0.17, -2.77], "O191": [2.63, 1.05, 1.15], "O68": [2.04, 0.04, -2.28], "Zn29": [3.05, 0.27, -0.56], "O220": [0.5, -2.76, -1.35], "O195": [1.4, -1.43, 2.49], "Zn26": [-0.69, 3.29, -0.08], "O201": [-3.19, -0.69, -0.89], "O71": [-1.69, 1.17, 2.72], "O230": [0.08, 2.35, -3.35], "O238": [-3.59, -1.06, 1.7], "O131": [-2.35, -3.49, 0.59], "O139": [-1.25, -1.26, 3.96], "Hf168": [-2.57, -2.57, 2.63], "O77": [-1.3, -3.76, 3.85], "O250": [-4.08, -1.91, 3.94], "O254": [-3.78, -4.34, 2.32], "Hf164": [-2.17, -5.11, 5.15], "Hf157": [-4.27, -2.74, 5.87], "O218": [-4.08, -4.59, 4.76], "Hf154": [5.45, -4.68, 3.28]}}, "change of HSE06's formation energy in a cell of twice the area, eV": 0.03, "higher_forms_without_the_electronic_search": {"HSE06": [{"eV_higher": 0.23, "net_spin_moment_mu_B": 0, "new_bonds_angstrom": {"Hf150–F264": 2.13, "Hf167–F264": 2.16}}], "r²SCAN": [{"eV_higher": 0.17, "net_spin_moment_mu_B": 0, "new_bonds_angstrom": {"Hf150–F264": 2.13, "Hf167–F264": 2.16}}, {"eV_higher": 0.5, "net_spin_moment_mu_B": 0, "new_bonds_angstrom": {"Ga6–O236": 2.04, "Zn24–F264": 2.08, "Zn59–O122": 2.2, "Hf145–F264": 2.37, "Hf175–F264": 2.35}, "broken_bonds_angstrom": {"Zn24–O236": 3.25, "Hf164–O233": 2.87}}, {"eV_higher": 0.78, "net_spin_moment_mu_B": 0, "new_bonds_angstrom": {"Hf145–F264": 2.06}}]}}], "charges_tried_and_not_held": {"r²SCAN": {"+1": "the charge or a change of bonds went elsewhere in the stack", "0": "the charge or a change of bonds went elsewhere in the stack"}}, "agreement_of_the_functionals": {"formation_energies_of_one_sign": "0 of 1"}, "run_times": ["r²SCAN relaxation in our DFT code, 8 runs (263 to 264 atoms): 108 to 3,113 s each on 16 vCPUs (AMD EPYC, AMD EPYC 9755, Intel Xeon, Intel Xeon Platinum 8259CL).", "search of the defect's forms with the learned potential PET-MAD, 2 runs (264 atoms): 304 to 344 s each on 16 vCPUs (Intel Xeon).", "r²SCAN single point with a search for lower states in our DFT code (263 atoms): 173 s on 32 vCPUs (AMD EPYC).", "r²SCAN rough single points on the proposed forms in our DFT code, 4 runs (264 atoms): 252 to 356 s each on 16 vCPUs (AMD EPYC 9755, Intel Xeon, Intel Xeon 6975P-C).", "relaxations with a learned potential, and not DFT, 2 runs (264 atoms): 9 to 15 s each on one shared H100.", "r²SCAN single point with a search for lower states in our DFT code (264 atoms): 19 s on one H100.", "r²SCAN relaxation in our DFT code, 6 runs (263 to 264 atoms): 16 to 47 s each on one H100.", "HSE06 relaxation in our DFT code, 2 runs (263 to 526 atoms): 42 to 44 s each on one H200.", "HSE06 single point with a search for lower states in our DFT code (263 atoms): 1,211 s on 32 vCPUs (AMD EPYC).", "HSE06 relaxation in our DFT code, 3 runs (264 to 527 atoms): 27 to 74 s each on one H100.", "HSE06 single point with a search for lower states in our DFT code (264 atoms): 63 s on one H100.", "HISS single point with a search for lower states in our DFT code (264 atoms): 83 s on one H100.", "HISS single point with a search for lower states in our DFT code (263 atoms): 1,617 s on 32 vCPUs (AMD EPYC).", "TASK single point with a search for lower states in our DFT code (264 atoms): 19 s on one H100.", "TASK single point with a search for lower states in our DFT code (263 atoms): 174 s on 32 vCPUs (AMD EPYC)."]}